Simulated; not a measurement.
{"formula": "BaMn3O6", "space_group": "C2/m", "property": "relaxed structure and formation energy", "method": {"name": "r²SCAN", "program": "dft", "known_error": "On oxides and halides in our tests, it missed measured formation enthalpies by 0.07 eV per atom and volumes by 1% on average. Its competing phases and elements may have used any of our builds. Put on one zero, their energies agreed within 0.13 meV per atom in nine of ten, but about one magnetic run in fifty ended in another state."}, "notes": ["A learned potential took the relaxation's first steps, and DFT finished it. No distortion of lower symmetry was looked for, except any that an order of spins or orbitals brings, so the crystal may be unstable against one.", "The hull is built from a list of measured and predicted phases of these elements, in the same method. Most of those were relaxed by a learned potential and then loosely by DFT, which in a few left the potential's cell as it was.", "In our tests the cohesive energies of 22 transition metals missed by 0.4 eV per atom on average, and a compound carries its elements' errors in proportion.", "The states at the Fermi level are averaged over about 0.1 eV.", "A label such as Mn1 counts that element's sites, in the structure's order.", "The formation energy is relative to bcc Ba, antiferromagnetic δ-Mn (lower in r²SCAN than its usual form) and O₂ molecules.", "Our list of phases has no other structure of this formula, so none was compared.", "Without a U, r²SCAN can turn an insulating oxide or halide with moments into a metal.", "r²SCAN can give a metal moments that are too large, or that the real one lacks, and can choose the wrong order."], "caution": "Some of these results are doubtful; see the notes after them.", "structure": {"cell": {"a": 20.632, "b": 3.985, "c": 5.638, "beta": 97.65}, "sites": [["Ba", "4i", 0.4311, 0, 0.2168], ["Mn", "4i", 0.0636, 0, 0.2807], ["Mn", "4i", 0.2068, 0, 0.3501], ["Mn", "4i", 0.2066, 0, 0.8487], ["O", "2a", 0, 0, 0], ["O", "2c", 0, 0, 0.5], ["O", "4i", 0.1445, 0, 0.5623], ["O", "4i", 0.1457, 0, 0.0715], ["O", "4i", 0.2725, 0, 0.6334], ["O", "4i", 0.2747, 0, 0.1372], ["O", "4i", 0.4349, 0, 0.7197]], "relaxed_in": "r²SCAN", "before_relaxation": {"source": "a calculated one from the Materials Project", "space_group": "C2/m", "cell": {"a": 21.261, "b": 4.056, "c": 5.783, "beta": 98.02}, "sites": [["Ba", "4i", 0.4321, 0, 0.2156], ["Mn", "4i", 0.0632, 0, 0.2822], ["Mn", "4i", 0.2061, 0, 0.3526], ["Mn", "4i", 0.2057, 0, 0.8518], ["O", "2a", 0, 0, 0], ["O", "2c", 0, 0, 0.5], ["O", "4i", 0.1438, 0, 0.565], ["O", "4i", 0.145, 0, 0.0745], ["O", "4i", 0.2708, 0, 0.6351], ["O", "4i", 0.2732, 0, 0.1388], ["O", "4i", 0.436, 0, 0.7188]]}}, "values": {"formation_energy_eV_per_atom": -2.304, "energy_above_hull_meV_per_atom": 49, "cohesive_energy_eV_per_atom": 5.18, "band_gap_eV": 0.0, "states_at_fermi_level_per_eV_per_atom": 0.15, "unenhanced_sommerfeld_coefficient_mJ_per_K2_per_mol_of_atoms": 0.35, "density_g_per_cm3": 5.76, "volume_Å3_per_atom": 11.49, "magnetic_order": "ferrimagnetic", "kind_of_order_is_decided_in_this_method": false, "net_moment_μB_per_formula_unit": 3.88, "dimensions_of_bonding": 3, "is_polar": false, "nearest_neighbours_Å": {"Mn–O": 1.87, "Ba–O": 2.74}, "neighbours": {"Ba": "12 O at 2.74 to 3.20 Å [BaO₁₂ cuboctahedron]", "Mn1": "6 O at 1.92 to 2.19 Å [MnO₆ octahedron, uneven bonds, angles 79 to 95°]", "Mn2 and Mn3": "6 O at 1.87 to 2.04 Å [MnO₆ octahedron, angles 81 to 99°]", "O1 and O2": "2 Mn at 1.92 Å (180° apart) and 4 Ba at 2.82 Å", "O3": "3 Mn (1 at 1.87, 1 at 1.92 and 1 at 2.14 Å) and 2 Ba at 2.91 Å", "O4": "3 Mn (1 at 1.88, 1 at 1.89 and 1 at 2.19 Å, the nearest two 97° apart) and 2 Ba at 2.91 Å", "O5": "4 Mn (1 at 1.94, 1 at 1.95 and 2 at 2.04 Å)", "O6": "4 Mn (1 at 1.96, 1 at 2.00 and 2 at 2.03 Å) and 1 Ba at 3.20 Å", "O7": "2 Mn at 1.99 Å (178° apart) and 3 Ba (1 at 2.74, 1 at 2.81 and 1 at 2.83 Å)"}, "shortest_distances_of_other_pairs_Å": {"Mn–Mn": 2.81, "Ba–Mn": 3.36, "Ba–Ba": 3.98}, "lowest_mixture_of_other_formulas": [{"formula": "BaMnO3", "space_group": "P6_3mc", "share_of_atoms": 0.455, "formation_energy_eV_per_atom": -2.62, "structure_is_from": "the Materials Project"}, {"formula": "Mn3O4", "space_group": "I4_1/amd", "share_of_atoms": 0.318, "formation_energy_eV_per_atom": -2.083}, {"formula": "BaMn8O16", "space_group": "P-1", "share_of_atoms": 0.227, "formation_energy_eV_per_atom": -2.198, "structure_is_by_analogy": true}], "energy_above_that_mixture_meV_per_atom": 49}, "notes_on_the_results": {"notes": ["In r²SCAN+U the crystal comes out ferromagnetic instead.", "Through its 12 O, Ba shares faces with 4 Ba and 8 Mn, and corners with 6 Ba and 6 Mn. Through its 6 O, Mn1 shares faces with 6 Ba, an edge with 1 Mn, and corners with 6 Mn (Mn–O–Mn 171 to 180°). Through its 6 O, Mn2 shares edges with 7 Mn, and corners with 5 Ba and 2 Mn (Mn–O–Mn 156°). Through its 6 O, Mn3 shares faces with 2 Ba, edges with 6 Mn, and corners with 1 Ba and 4 Mn (Mn–O–Mn 158 to 171°).", "The relaxed crystal is itself among the listed phases, one from the Materials Project, and the Materials Project or the COD lists a sample in its space group.", "The magnetic order is undecided, since the lowest states are too close to rank with confidence.", "Its electrons could fill whole bands, but these overlap the next by at least 1.86 eV."]}, "run_times": {"relaxation_and_ground_state": ["r²SCAN single point, 28 runs (spin-polarised): from 22 s (20 atoms, 40 k-points) to 2.7 min (40 atoms, 80 k-points, light settings) on 4 vCPUs, summing to 32 min.", "r²SCAN single point, 19 runs (spin-polarised): from 8 s (20 atoms, 144 k-points, light settings) to 42 s (40 atoms, 196 k-points) on 16 vCPUs, summing to 5.5 min.", "r²SCAN single point, 4 runs (spin-polarised): from 3 s (40 atoms, 72 k-points, light settings) to 4 s (40 atoms, 80 k-points, light settings) on one H100 GPU, summing to 14 s.", "r²SCAN relaxation, 7 runs (spin-polarised): from 22 s (20 atoms, 200 k-points, 6 steps) to 2.1 min (20 atoms, 200 k-points, 11 steps) on 16 vCPUs, summing to 7.8 min.", "r²SCAN single point, 2 runs (20 atoms, 144 k-points, spin-polarised, light settings): 32 to 33 s each on 16 vCPUs (AMD EPYC).", "r²SCAN single point with band energies (20 atoms, 392 k-points, bands at 311 k-points, spin-polarised): 60 s on 16 vCPUs (AMD EPYC).", "Together these used 6.2 vCPU-hours and 14 s of an H100."]}}